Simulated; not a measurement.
{"formula": "CrO2", "space_group": "P4_2/mnm", "property": "sound speeds, the Debye temperature, and rough estimates of the thermal conductivity", "method": {"name": "Christoffel's equation for sound, starting from the crystal as relaxed in PBEsol", "program": "dft", "run_in": "PBEsol", "by_quantity": ["Debye temperature, longitudinal speed of sound, transverse speed of sound: PBEsol, from the elastic constants"], "in_general": "The elastic constants, from strained cells in the ground state's own method, give the speeds and the Debye temperature. Cahill's model gives the conductivity of a glass, and Slack's formula a rough one for the crystal, with no scattering calculated and the anharmonicity guessed from Poisson's ratio. In our test on 51 measured crystals, with r²SCAN's elastic constants, Slack's was typically off by a factor of 2.6, either way. The ground state's own program gives the stresses. Our own scripts fit the elastic constants to them, and apply the published formulas.", "caveats": ["The ground state's runs didn't search the filling of the open d or f shell, so a state of lower energy, perhaps with a gap, may have been missed."]}, "values": {"longitudinal_sound_speed_of_a_polycrystal_in_km/s": 9.14, "shear_sound_speed_of_a_polycrystal_in_km/s": 4.9, "Debye_mean_of_the_sound_speeds_in_km/s": 5.37, "highest_sound_speed_in_any_direction_in_km/s": 10.17, "lowest_sound_speed_in_any_direction_in_km/s": 2.88, "acoustic_impedance_of_a_polycrystal_in_MRayl": 45.8, "Debye_temperature_from_the_elastic_constants_in_K": 760, "least_lattice_thermal_conductivity_at_300_K_by_Cahill's_model_in_W/(m_K)": 1.61, "lattice_thermal_conductivity_at_300_K_by_Slack's_formula_in_W/(m_K)": null}, "structure": {"cell": {"a": 4.392, "c": 2.887}, "sites": [["Cr", "2a", 0, 0, 0], ["O", "4f", 0.3033, 0.3033, 0]], "relaxed_in": "PBEsol", "starting_structure": "a measured one from the Crystallography Open Database"}, "notes_on_the_results": {"notes": ["Sound, from the elastic constants by the DFT code's PBEsol: in a polycrystal 9.14 km/s lengthwise and 4.90 in shear, from a bulk modulus of 258 GPa, a shear modulus of 120 GPa and a density of 5.01 g/cm³. Its acoustic impedance is 45.8 MRayl.", "The three waves' speeds in km/s are 7.97, 6.95 and 5.31 along a; 10.01, 5.31 and 5.31 along c. Over all directions they range from 2.88 to 10.17.", "Debye temperature: 760 K, from a mean speed of 5.37 km/s, which is over the single crystal's directions and weights the slowest waves most.", "Cahill's model gives 1.61 W/(m K) at 300 K for the conductivity that its lattice would have as a glass, which is roughly the least that it could have.", "In PBEsol it is a metal, whose electrons carry and scatter heat, so Slack's estimate is left out."]}, "run_times": {"this_calculation": ["PBEsol relaxation in a fixed cell for the elastic constants, 5 runs (6 atoms, 5,888 k-points, spin-polarised): from 10 s (2 steps) to 2.0 min (4 steps) on 16 vCPUs, summing to 5.0 min."]}}